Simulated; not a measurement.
{"formula": "C14H10FNOS", "space_group": "P-1", "property": "orbital make-up of the electronic states", "method": {"name": "r²SCAN+rVV10, with Löwdin's projections of the states", "program": "our DFT code", "known_error": "In our tests on 61 crystals, our DFT code and VASP agreed within 0.05 eV on a centre and 1 point on a share nine times in ten, but another choice of orbitals often changes a share by 10 to 60% of itself, and typically moves a centre by 0.1 eV, or by 0.3 for an early metal's d and 0.7 for a metal's p."}, "notes": ["Our DFT code projects the states on free atoms' orbitals, made orthogonal by Löwdin's method, and our own script averages over energy, so counts and shares are approximate.", "A shell's centre is the mean energy of the middle 80% of its filled states, over all its element's atoms, and its marks are the means around their 10% and 90% points. Its count includes its share of the bonds, so a formally empty shell has one too.", "Energies are from the valence-band top, and states are counted down to −12 eV. A shell may have gaps between its marks, so its centre is a mean and needn't be a level. Weight in a distant band can pull a mark far out, and the centre too.", "The shares of the highest filled and the lowest empty state are means over any states that are degenerate with them. Those within 0.3 eV can differ, since a flatter band nearby can outweigh that state.", "The rest of the states lies in shells that aren't named, such as most elements' outer s, or in no orbital, as between the atoms.", "The remaining notes are on the crystal's structure and ground state.", "In a crystal of molecules, the gap in r²SCAN+rVV10 was typically 35 to 45% narrower than by G₀W₀ in our tests."], "caution": "Some of these results are doubtful; see the notes after them.", "structure": {"cell": {"a": 7.09, "b": 7.056, "c": 12.105, "alpha": 100.07, "beta": 98.43, "gamma": 109.44}, "sites": [["C", "2i", 0.0115, 0.0502, 0.3241], ["C", "2i", 0.0728, 0.4145, 0.1149], ["C", "2i", 0.0557, 0.9875, 0.2182], ["C", "2i", 0.0661, 0.4789, 0.7218], ["C", "2i", 0.0871, 0.5636, 0.8366], ["C", "2i", 0.1308, 0.5889, 0.3462], ["C", "2i", 0.1694, 0.1449, 0.421], ["C", "2i", 0.2681, 0.4856, 0.1841], ["C", "2i", 0.2585, 0.0195, 0.2107], ["C", "2i", 0.3006, 0.5766, 0.3009], ["C", "2i", 0.2947, 0.1376, 0.8772], ["C", "2i", 0.3727, 0.1786, 0.4151], ["C", "2i", 0.4138, 0.1135, 0.308], ["C", "2i", 0.4646, 0.725, 0.482], ["H", "2i", 0.0427, 0.3399, 0.0248], ["H", "2i", 0.1446, 0.9768, 0.6678], ["H", "2i", 0.1357, 0.1914, 0.5037], ["H", "2i", 0.1961, 0.465, 0.6884], ["H", "2i", 0.2897, 0.9695, 0.1277], ["H", "2i", 0.3149, -0.011, 0.8582], ["H", "2i", 0.3437, 0.2229, 0.8129], ["H", "2i", 0.3947, 0.4678, 0.1487], ["H", "2i", 0.3852, 0.2269, 0.9624], ["H", "2i", 0.4295, 0.8619, 0.6994], ["O", "2i", 0.0871, 0.1063, 0.881], ["N", "2i", 0.4859, 0.6564, 0.379], ["S", "2i", 0.2116, 0.6954, 0.4917], ["F", "2i", 0.2765, 0.6306, 0.9069]], "relaxed_in": "r²SCAN+rVV10", "starting_structure": "a measured one from the Crystallography Open Database"}, "values": {"filled_shells": {"C 2p": {"electrons_per_atom": 2.7, "centre_eV": -5.38, "lower_mark_eV": -9.8, "upper_mark_eV": -1.3}, "H 1s": {"electrons_per_atom": 0.7, "centre_eV": -6.2, "lower_mark_eV": -10.1, "upper_mark_eV": -3.4}, "O 2p": {"electrons_per_atom": 4.1, "centre_eV": -5.0, "lower_mark_eV": -8.5, "upper_mark_eV": -1.6}, "N 2p": {"electrons_per_atom": 3.6, "centre_eV": -3.94, "lower_mark_eV": -9.1, "upper_mark_eV": -1.3}, "S 3p": {"electrons_per_atom": 3.9, "centre_eV": -3.74, "lower_mark_eV": -7.8, "upper_mark_eV": -1.0}, "F 2p": {"electrons_per_atom": 5.3, "centre_eV": -6.44, "lower_mark_eV": -9.5, "upper_mark_eV": -3.8}}, "shares_within_0.3_eV_of_the_valence_band_top_percent": {"C 2p": 74, "O 2p": 11, "N 2p": 7, "S 3p": 4, "F 2p": 2, "H 1s": 1, "the rest": 1}, "shares_within_0.3_eV_of_the_conduction_band_bottom_percent": {"C 2p": 71, "N 2p": 14, "S 3p": 7, "O 2p": 2, "F 2p": 1, "H 1s": 1, "the rest": 4}, "shares_of_the_highest_filled_state_percent": {"C 2p": 71, "O 2p": 16, "N 2p": 5, "S 3p": 5, "H 1s": 2, "F 2p": 1, "the rest": 1}, "shares_of_the_lowest_empty_state_percent": {"C 2p": 74, "N 2p": 10, "S 3p": 6, "O 2p": 3, "H 1s": 1, "F 2p": 1, "the rest": 4}}, "ground_state": {"method": "r²SCAN+rVV10", "program": "our DFT code", "energy_above_hull_meV_per_atom": 245, "magnetic_order": "none"}, "notes_on_the_results": {"notes": ["What a shell has below the lowest energy that is counted, as in the 2s bands of N, O and F, is left out, so its count can be short. That limit may run through a band here, so the marks and centres of H 1s may depend on it.", "The remaining notes are on the crystal's structure and ground state.", "Its volume ends 5% smaller than in the measured structure from which it began. The calculation leaves out thermal and zero-point expansion."]}, "run_times": {"this_property": ["Our DFT code, r²SCAN+rVV10 single point with density of states (56 atoms, 48 k-points, 405-point k-mesh for the density of states): 2.3 min on 16 vCPUs (AMD EPYC)."]}}